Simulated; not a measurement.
{"formula": "AgSbS2", "space_group": "C2/c", "property": "refractive index and optical absorption", "method": {"name": "r²SCAN by independent particles, moved to HSE06's gap, without excitons, local fields, phonons or spin–orbit coupling", "program": "dft", "known_error": "In our tests on 54 crystals with direct gaps over 1.2 eV, it missed the refractive index measured below the gap by 3% on average, while Abbe numbers were about a quarter too high, and absorption near the edge was often only half the measured."}, "notes": ["If p, d or f levels of Sb form a band edge, spin–orbit coupling mixes them, which can brighten a weak or forbidden transition, though not one that parity forbids, and can shrink the spread between polarisations.", "The onsets share the error of HSE06's gap. In our tests on 80 compounds of Cu or Ag, HSE06 missed the measured gap by 0.35 eV on average, and was usually too narrow.", "The remaining notes are on the crystal's structure and ground state.", "r²SCAN puts Cu's and Ag's filled d levels too high, so such a compound's gap is typically 0.6 to 1.1 eV too narrow, and can close."], "caution": "The crystal's structure or ground state is in some doubt; see the notes after the results.", "structure": {"cell": {"a": 12.796, "b": 4.627, "c": 13.274, "beta": 98.65}, "sites": [["Ag", "4a", 0, 0, 0], ["Ag", "4e", 0, 0.4918, 0.25], ["Sb", "8f", 0.2451, 0.0244, 0.8722], ["S", "8f", 0.1087, 0.3075, 0.4142], ["S", "8f", 0.1439, 0.1522, 0.699]], "relaxed_in": "r²SCAN", "starting_structure": "a measured one from the Crystallography Open Database"}, "values": {"refractive_index_at_long_wavelengths": 2.85, "electronic_permittivity": 8.15, "refractive_index_at_589_nm": 3.27, "refractive_index_at_589_nm_by_polarisation": {"at 12° from a": 3.09, "along b": 3.12, "at 20° from c": 3.57}, "birefringence_at_long_wavelengths": 0.243, "birefringence_at_589_nm": 0.48, "abbe_number": null, "onset_of_direct_absorption_at_1_per_μm_eV": 2.31, "onset_above_band_gap_eV": 0.19, "onset_of_direct_absorption_at_10_per_μm_eV": 2.65, "direct_absorption_at_589_nm_per_μm": 0, "efficiency_of_an_ideal_solar_cell_0.5_μm_thick_by_direct_absorption_percent": 14.9}, "measured": ["Measured: size of the birefringence 0.45 (miargyrite, at 589 nm)."], "ground_state": {"method": "r²SCAN", "program": "dft", "energy_above_hull_meV_per_atom": 0, "magnetic_order": "none"}, "notes_on_the_results": {"notes": ["Every transition is moved up by 0.52 eV, which makes the least direct gap 2.28 eV, as in HSE06. The band gap in HSE06 is 2.12 eV, and without phonons nothing is absorbed between the two.", "The transition across r²SCAN's least direct gap, at Γ, is weak: its Kane energy 2|p|²/m is 0.42 eV, as a mean over polarisations. The first transition at that point whose mean Kane energy is 1 eV or more lies 0.30 eV higher.", "Some polarisation reaches 1 per μm at 2.28 eV, and at 2.39 eV all of them do, a spread of 0.11 eV. The first polarisation lies along b and the last at 9° from a, 90° apart.", "Up to 9 eV, the mean ε₂, smoothed, has a peak of 11 at 4.0 eV.", "The mean index rises by 0.4569 from 656 to 486 nm, for an Abbe number of 5.0, which doesn't count, since the crystal absorbs at or near those wavelengths.", "Sunlight (AM1.5G) offers 12.1 mA/cm² above the band gap of 2.12 eV, of which a film 500 nm thick on a mirror, with no reflection at its front, absorbs 8.9 by direct transitions. With only the radiative loss of a perfect absorber with that gap, a film's efficiency would be 14.9%.", "The remaining notes are on the crystal's structure and ground state.", "Learned potentials relaxed some other structures of this formula and put them higher, and DFT didn't calculate them, so one may still be lower."]}, "run_times": {"this_property": ["HSE06 single point with band energies (16 atoms, 30 k-points, bands at 4 k-points): 40 s on 16 vCPUs (AMD EPYC).", "r²SCAN single point with independent-particle optics, 2 runs (16 atoms, 48 k-points): 16 s (1 k-point for the optics, 28 empty bands) and 11 min (72 empty bands) on 4 vCPUs (AMD EPYC).", "Together these used 54 vCPU-minutes."]}}